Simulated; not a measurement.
{"formula": "Ba8RhPdPt2", "space_group": "Cmmm", "property": "optical response and colour of a metal", "method": {"name": "r²SCAN", "program": "dft", "known_error": "In our tests on 21 metals, its reflectance near 633 nm missed the measured one by 4 percentage points in the median, but by 19 to 28 in copper, TiN and AuAl₂, and in an earlier test by 38 in VN."}, "notes": ["The spectrum is that of independent particles, without local fields or spin–orbit coupling. The free electrons' damping isn't calculated, but taken as 0.1 eV. The transitions between bands are smeared by 0.1 eV, and their lifetimes, which would smooth peaks and dips, are left out.", "A reflectance is a flat surface's at normal incidence, and the colour is that of its mirror reflection in daylight. They and ε are means over polarisations. The film is free-standing and has that mean ε, and the sunlight is AM1.5G. The sphere is far smaller than the wavelength, and a value for a range is a mean over photon energy.", "The lowest plasmon is taken as the first energy at which ε₁ rises through zero with an ε₂ under 2, or under 5 if that zero is sharp. The strongest peak of energy loss can lie far higher."], "structure": {"cell": {"a": 10.564, "b": 10.594, "c": 9.262}, "sites": [["Ba", "4i", 0, 0.2951, 0], ["Ba", "4j", 0, 0.3034, 0.5], ["Ba", "8o", 0.1993, 0, 0.2422], ["Rh", "2a", 0, 0, 0], ["Pd", "2d", 0, 0, 0.5], ["Pt", "4l", 0, 0.5, 0.2484]], "relaxed_in": "r²SCAN", "starting_structure": "a calculated one from the Alexandria database"}, "values": {"unscreened_plasma_energy_of_free_electrons_eV": 1.89, "least_unscreened_plasma_energy_over_polarisations_eV": 1.83, "polarisation_of_plasmon_and_onset": "none, as they are those of the mean ε", "lowest_plasmon_eV": 6.8, "interband_onset_eV": null, "reflectance_percent": {"450 nm": 32, "550 nm": 39, "633 nm": 49, "650 nm": 52}, "permittivity_at_633_nm": {"ε1": -3.6, "ε2": 8.8}, "interband_ε2": {"0.5 eV": 22, "0.75 eV": 23, "1 eV": 20, "1.25 eV": 19, "1.5 eV": 18, "2 eV": 8.2, "3 eV": 6.5, "5 eV": 3.2}, "plasmonic_quality_−ε1/ε2_at_633_nm": 0.41, "colour_CIELAB": {"L*": 69, "a*": 6, "b*": 9, "C*": 11}, "sunlight_absorbed_by_an_opaque_piece_percent": 54, "daylight_through_a_10_nm_film_percent": 51, "width_of_hyperbolic_range_eV": 0.0, "absorption_of_a_small_sphere_in_water_um2_per_um3": {"400 to 700 nm": 29, "700 to 1350 nm": 7.4}, "mean_interband_ε2_from_800_to_2500_nm": 20}, "ground_state": {"method": "r²SCAN", "program": "dft", "energy_above_hull_meV_per_atom": 10, "magnetic_order": "none"}, "notes_on_the_results": {"notes": ["The free electrons' plasma energy is 1.89 eV (2.0 along a, 1.9 along b and 1.8 along c). The mean ε₁ first rises through zero at 0.34 eV, but with an ε₂ of 28 that is too damped to count as a plasmon. The lowest zero that is sharp, or has little loss, is the plasmon at 6.80 eV. By axis, the lowest plasmons are: 6.54 eV (a zero at 0.43 eV is too damped) along a, 5.89 eV (a zero at 0.35 eV is too damped) along b and 6.87 eV (a zero at 0.30 eV is too damped) along c.", "Up to 8 eV, the mean ε₂ of the transitions between bands has a local peak of 24 at 0.7 eV. It is already over 1 at 0.3 eV, the lowest energy that is looked at, so no onset is given. A clear window, in which it stays under 1 just above the plasmon, is looked for only where the plasmon lies under 5 eV.", "At 633 nm, by axis, ε is −5.4 + 9.4i along a, −4.2 + 11i along b and −1.1 + 6.2i along c. Depending on the polarisation, it reflects 56% along a, 53% along b and 39% along c, a contrast of 18 points by the unrounded values.", "The absorption of a small sphere of it in water has no strong, clear peak between 0.5 and 5 eV, but rises to 116 μm² per μm³ by 5 eV. The sphere's plasmon needs ε₁ near −3.5 and a small ε₂.", "From 0.84 eV to 1.63 eV, ε₁ is negative for one polarisation and positive for another, and that is the widest of several such stretches. But to count as hyperbolic it has to be larger in size than ε₂ in both, and no such range is 0.05 eV wide. Within that stretch it comes nearest at 1.12 eV, where ε is 12 + 19i along a, 9.6 + 20i along b and −5.3 + 18i along c.", "The remaining notes are on the crystal's structure and ground state.", "The crystal's relaxation began in space group P2/m with 12 atoms in the primitive cell, and ended within 0.03 Å of the higher symmetry of space group Cmmm."]}, "run_times": {"this_property": ["r²SCAN single point with independent-particle optics (12 atoms, 108 k-points, 270 bands, k·p interpolation between the k-points): 1.7 min on 16 vCPUs (AMD EPYC)."]}}